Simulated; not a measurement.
{"formula": "CdZnTe2", "space_group": "P3m1", "property": "point defect", "of": {"defect": "Li on Cd's site"}, "method": {"name": "r²SCAN+rVV10 supercell at one k-point, searched from several starting structures in PBEsol, corrected for its size, and set against HSE06's band edges", "program": "VASP 6.6.1, with our DFT code for the band edges and the permittivity, and pydefect 0.10.1 for the correction", "known_error": "Twenty-four acceptors' levels were 0.26 eV from measured ones on average, and mostly too deep; formation energies were 0.5 eV off for Schottky and Frenkel pairs, nearly all in halides, and a like calculation of neutral oxygen vacancies was 0.8 eV off."}, "notes": ["Charges from +1 to −1 were calculated, in a supercell of 48 atoms whose images lie 11.5 Å apart. There, at one mean-value k-point, away from Γ, VASP relaxed eight defect structures with PBEsol, and then, with r²SCAN+rVV10, the best at each charge that the defect held. A relaxation stops, often at its first step in the second functional, once it is predicted to gain under 4 meV more in the first or 8 meV in the second, and that gain is counted. One that runs out of steps may have up to 50 meV left. The size correction (after Kumagai and Oba) uses a static permittivity of 10.1 to 10.5 by axis.", "Only the nearest neighbours are listed, so longer bonds may be left out.", "The remaining notes are on the crystal's structure and ground state.", "The gap in r²SCAN+rVV10 is typically 20 to 30% too narrow, by our tests.", "With spin–orbit coupling a gap in r²SCAN+rVV10 is usually too narrow, so it needn't be nearer the real one than the gap without."], "structure": {"cell": {"a": 4.434, "c": 7.355}, "sites": [["Cd", "1a", 0, 0, 0], ["Zn", "1b", "1/3", "2/3", 0.4924], ["Te", "1a", 0, 0, 0.3819], ["Te", "1b", "1/3", "2/3", 0.8508]], "relaxed_in": "r²SCAN+rVV10", "starting_structure": "a calculated one from the Alexandria database"}, "values": {"host_band_gap_eV": 1.69, "stable_charges": [0, -1], "transition_levels": [{"charges": "0/-1", "above_valence_band_eV": 0.08, "below_conduction_band_eV": 1.61, "kind": "shallow acceptor"}], "formation_energy_with_fermi_level_at_valence_band_top_eV": {"0": 0.71, "-1": 0.79}, "formation_energy_with_fermi_level_in_mid_gap_eV": -0.05, "growth_for_these_energies": {"favours_the_defect": "most", "chemical_potentials_from_elements_at_0_K_eV": {"Li": -1.77, "Cd": -1.03}, "in_equilibrium_with": ["the phases into which the crystal would decompose, in its place", "elemental Te", "solid CdTe from the Materials Project", "solid Li₂Te from the Materials Project"]}}, "ground_state": {"method": "r²SCAN+rVV10", "program": "our DFT code", "energy_above_hull_meV_per_atom": 25, "magnetic_order": "none"}, "notes_on_the_results": {"notes": ["Aligned by the mean electrostatic potential, HSE06's valence-band top lies 0.23 eV below r²SCAN+rVV10's, and its conduction-band bottom 0.22 eV above r²SCAN+rVV10's, whose gap is 1.24 eV with the supercell's settings. These values leave out spin–orbit coupling, which narrows the ground state's gap by 0.27 eV. Unless it is said below, a deep level stays put while those edges move, so its depth changes by that edge's shift.", "The level (0/−1) is shallow: no deeper state of its hole was found by a search that began in PBEsol, and a hydrogen-like model with a calculated band mass of 0.61 free-electron masses binds it by roughly 0.08 eV.", "At a charge of −1, it has 4 Te at 2.66 to 2.72 Å, where Cd had 4 Te at 2.79 Å.", "These energies put the crystal 25 meV per atom above its competing phases of other formulas, which is within the functional's error, so it is taken as level with them, which narrows the chemical potentials' range or fixes them.", "With the Fermi level less than 0.90 eV below the conduction-band bottom its energy is below zero, so it would form until it had pushed the Fermi level back.", "The remaining notes are on the crystal's structure and ground state.", "Another structure of this formula, one from the Materials Project in space group I-42d, lies 22 meV per atom below the crystal."]}, "run_times": {"this_property": ["Our DFT code, r²SCAN single point, 2 runs (4 atoms): 3 s (75 k-points) and 6 s (375 k-points) on 4 vCPUs (AMD EPYC).", "Our DFT code, r²SCAN single point with band energies, 2 runs (4 atoms, 75 k-points): 4 s (bands at 7 k-points) and 7 s (bands at 68 k-points) on 4 vCPUs (AMD EPYC).", "Our DFT code, HSE06 single point (4 atoms, 144 k-points): 20 s on 16 vCPUs (AMD EPYC).", "Our DFT code, r²SCAN single point with band energies (4 atoms, 196 k-points, bands at 4 k-points): 6 s on 4 vCPUs (AMD EPYC).", "Our DFT code, r²SCAN DFPT Γ-point phonons, permittivity and Born charges with their ground state (4 atoms, 240 k-points, 756-point k-mesh for the density and further k-points of its own for the field's response): 38 s on 16 vCPUs (AMD EPYC).", "pydefect, finite-size charge corrections, 7 runs: 2 to 3 s each on 4 vCPUs (AMD EPYC), summing to 17 s.", "Its runs, timed or not, include those on the perfect crystal, and any on an element, but not those behind its hull of competing phases."]}}